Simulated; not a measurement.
{"formula": "K2ZnSn2Se6", "space_group": "P4/ncc", "property": "relaxed structure and ground state", "method": {"name": "PBEsol", "program": "dft", "in_general": "The crystal is relaxed with density functional theory in a plane-wave PAW code, using PBEsol, a GGA functional, with spin. DFT starts from a learned potential's guess (PET-MAD or PET-OMat) where that lies near the starting structure, and from the starting structure too where the guess goes far. A few collinear magnetic orders are tried wherever a moment survives, and the relaxation keeps the starting symmetry unless such an order lowers it. All this is at 0 K, for perfectly ordered crystals, without zero-point energy, spin–orbit coupling, a Hubbard U or long-range dispersion forces."}, "values": {"volume_Å3_per_atom": 29.43, "density_g_per_cm3": 4.39, "formation_energy_eV_per_atom": -0.696, "band_gap_eV": 1.46, "least_direct_gap_eV": 1.53, "magnetic_order": "none"}, "structure": {"origin_choice": 2, "cell": {"a": 8.157, "c": 19.461}, "sites": [["K", "4c", 0.25, 0.25, 0.0275], ["K", "4c", 0.25, 0.25, 0.3241], ["Zn", "4b", 0.75, 0.25, 0], ["Sn", "8e", 0.75, 0.25, 0.1611], ["Se", "8f", 0.0831, 0.9169, 0.25], ["Se", "16g", 0.0682, 0.5932, 0.0799]], "relaxed_in": "PBEsol", "starting_structure": "a measured one from the Crystallography Open Database", "before_relaxation": {"space_group": "P4/ncc", "origin_choice": 2, "cell": {"a": 8.151, "c": 19.57}, "sites": [["K", "4c", 0.25, 0.25, 0.0252], ["K", "4c", 0.25, 0.25, 0.3234], ["Zn", "4b", 0.75, 0.25, 0], ["Sn", "8e", 0.75, 0.25, 0.1617], ["Se", "8f", 0.0853, 0.9147, 0.25], ["Se", "16g", 0.0711, 0.5924, 0.0815]]}}, "measured": ["Measured at an unlisted temperature: a = 8.151 Å and c = 19.570 Å (Zhou et al., Dalton Transactions, 2016; COD 7038846). The relaxed volume is 0.4% smaller. In the measured cell, the relaxed fractional coordinates put every atom within 0.05 Å of its measured place."], "notes_on_the_results": {"notes": ["Relaxed K₂ZnSn₂Se₆: space group P4/ncc, 44 atoms in the primitive cell, 29.43 Å³ per atom, 4.39 g/cm³", "Neighbours: K1 has 8 Se (4 at 3.33 and 4 at 3.57 Å). K2 has 8 Se (4 at 3.36 and 4 at 3.44 Å). Zn has 4 Se at 2.50 Å [ZnSe₄ tetrahedron, angles 103 to 113°]. Sn has 4 Se (2 at 2.52 and 2 at 2.59 Å) [SnSe₄ tetrahedron, angles 96 to 118°]. Se1 has 2 Sn at 2.59 Å (84° apart) and 2 K at 3.36 Å. Se2 has 1 Zn at 2.50 Å, 1 Sn at 2.52 Å (Zn–Se–Sn 77°) and 3 K (1 at 3.33, 1 at 3.44 and 1 at 3.57 Å). The shortest Zn–Sn distance is 3.13 Å, Sn–Sn 3.46 Å and K–K 3.96 Å.", "Formation energy: −0.696 eV per atom, from bcc K (space group Im-3m), hcp Zn (space group P6_3/mmc), white Sn (space group I4_1/amd; PBEsol puts this form 26 meV per atom lower than grey Sn) and trigonal Se (space group P3_121).", "Magnetism: no moments survive from a start with parallel spins.", "Band gap (PBEsol): 1.46 eV, indirect, from a point near k = (0.25, 0.25, 0) to Γ. At their nearest, the two edges' k-points lie 0.27 Å⁻¹ apart. The least direct gap is 1.53 eV, at Γ. Here k is in the reciprocal axes of the conventional cell."]}, "run_times": {"this_calculation": ["The learned potential PET-MAD, first guess at the structure, which DFT may not use (44 atoms): 12 s on 4 vCPUs (Intel Xeon).", "PBEsol single point, 2 runs (44 atoms): 37 s (32 k-points) and 71 s (8 k-points, spin-polarised) on 4 vCPUs (AMD EPYC).", "PBEsol relaxation (44 atoms, 8 k-points, 6 steps): 18 s on 16 vCPUs (AMD EPYC).", "PBEsol single point with band energies, 2 runs (44 atoms, 8 k-points): 35 s (bands at 47 k-points) and 60 s (bands at 34 k-points) on 16 vCPUs (Intel Xeon).", "Together these used 38 vCPU-minutes."]}}